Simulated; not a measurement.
{"formula": "NpSbSe4", "space_group": "C2/m", "property": "Mössbauer parameters", "of": {"nucleus": "121Sb"}, "method": {"name": "r²SCAN+rVV10", "program": "dft", "known_error": "In our tests its isomer shifts missed 16 measured ones by 0.5 mm/s on average, and its quadrupole couplings missed 83 measured ones of various elements, three of them Sb's, by 10% in the median."}, "notes": ["The parameters are for atoms at rest. Velocities are for the γ ray of 37.13 keV. The coupling is eQVzz, for the ground level's tabulated quadrupole moment Q of −543 mb (Stone, IAEA, INDC(NDS)-0833, 2021).", "The hyperfine field rests on the calculated magnetic order, leaves out its orbital and dipolar parts, and isn't given as a value. At Sb in Pd₂MnSb it was 15% too large (Phys. Rev. C 13, OSTI 7362589).", "The isomer shift is against InSb, from the density at the nucleus by a straight line that is fitted to the measured shifts of 16 sites. In our tests that line put InSb itself at +0.47 mm/s, and not at zero. How well it ranks similar crystals hasn't been tested.", "Spin–orbit coupling is left out, which can move the gradients at and beside Np and Sb. In our tests it moved some heavy elements' by next to nothing, and Bi's in Bi₂Se₃ by over half.", "The gradients are those of the magnetic state, whose order, uneven filling of the orbitals or slight distortion can give a site a gradient or an asymmetry that the structure's symmetry forbids.", "The remaining notes are on the crystal's structure and ground state.", "A partly filled 5f shell has several states in r²SCAN, and a calculation can end in one that is up to 0.1 eV per atom above the lowest, with another gap and another ranking of the magnetic orders.", "The ground state's moments on neptunium are the spins alone, without the orbital moments that spin–orbit coupling brings. The real moments on neptunium, and their order, may be quite different, or they may vanish.", "r²SCAN puts the filled 5f levels of neptunium too high and the empty ones too low, which can close a gap.", "r²SCAN+rVV10 can give a metal moments that are too large, or that the real one lacks, and can choose the wrong order."], "structure": {"cell": {"a": 14.269, "b": 4.013, "c": 6.987, "beta": 120.11}, "sites": [["Np", "2a", 0, 0, 0], ["Sb", "2d", 0, 0.5, 0.5], ["Se", "4i", 0.129, 0, 0.7977], ["Se", "4i", 0.3738, 0, 0.6988]], "relaxed_in": "r²SCAN+rVV10", "starting_structure": "a guess, made by putting other elements into a known structure and scaling its cell"}, "values": {"sites": {"Sb": {"isomer_shift_mm_per_s": -4.08, "quadrupole_coupling_mm_per_s": -1.58, "Vzz_1e21_V_per_m2": 3.61, "asymmetry": 0.77, "Vzz_axis": "at 44° to its shortest bond (to Se)", "contact_hyperfine_field_T": null}}}, "ground_state": {"method": "r²SCAN+rVV10", "program": "dft", "energy_above_hull_meV_per_atom": 135, "magnetic_order": "antiferromagnetic"}, "notes_on_the_results": {"notes": ["At Sb the calculation gives a contact hyperfine field of zero.", "By Löwdin's projections, Sb's valence shell holds 1.76 s and 2.47 p electrons, of which the p orbital along the axis of Vzz holds 0.80 electrons, and the two across it 0.83 each on average. These counts move charge from anions to cations, so they compare only between sites with like neighbours, and to about 0.03 electron. In our tests an imbalance of under 0.2 electron followed the gradient poorly. In a few test crystals an s electron was worth about −19 mm/s of shift, and a p electron +1."]}, "run_times": {"this_property": ["r²SCAN+rVV10 single point with electric field gradients (12 atoms, 640 k-points, spin-polarised): 8.0 min on 32 vCPUs (Intel Xeon).", "r²SCAN+rVV10 single point with electric field gradients (12 atoms, 288 k-points, spin-polarised): 6.0 min on 16 vCPUs (Intel Xeon).", "r²SCAN+rVV10 single point (12 atoms, 288 k-points, spin-polarised): 6.2 min on 16 vCPUs (Intel Xeon).", "Together these used 7.5 vCPU-hours."]}}